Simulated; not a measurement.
{"formula": "K2CrNpSe4", "space_group": "P2/m", "property": "relaxed structure and formation energy", "method": {"name": "r²SCAN+rVV10", "program": "dft", "known_error": "On compounds of Pa to Cm in our tests, with or without rVV10, it missed over 50 measured formation enthalpies by 0.07 to 0.08 eV per atom and 147 volumes by 2.2% on average."}, "notes": ["A learned potential took the relaxation's first steps, and DFT finished it. No distortion of lower symmetry was looked for, except any that an order of spins or orbitals brings, so the crystal may be unstable against one.", "The values with spin–orbit coupling rest on a further run, with no atom moved and the spins started along c. All the others leave it out. With Pa to Cm we haven't tested the coupling's effect on the formation energy against measurement, and it can differ much between functionals and between programs.", "The hull is built from a list of measured and predicted phases of these elements, in the same method. Most of those were relaxed by a learned potential and then loosely by DFT, which in a few left the potential's cell as it was.", "In our tests the cohesive energies of 22 transition metals missed by 0.4 eV per atom on average, and a compound carries its elements' errors in proportion.", "In our tests the cohesive energies of Th to Cm missed by up to 1 eV per atom.", "The states at the Fermi level are averaged over about 0.1 eV.", "A label such as K1 counts that element's sites, in the structure's order.", "The formation energy is relative to bcc K, antiferromagnetic bcc Cr, α-Np and trigonal Se.", "Our list of phases has no other structure of this formula, so none was compared.", "A partly filled 5f shell has several states in r²SCAN, and a calculation can end in one that is up to 0.1 eV per atom above the lowest, with another gap and another ranking of the magnetic orders.", "The moments on neptunium are the spins alone, without the orbital moment, which opposes the spin and is usually as large or larger. The real moments on neptunium, and their order, may be quite different, or they may vanish.", "Neptunium has no stable isotope, so this crystal is radioactive.", "Its two gaps alone don't show whether spin–orbit coupling has inverted the bands.", "Without a U, r²SCAN+rVV10 can turn an insulating sulfide or selenide with moments into a metal, as r²SCAN did GaV₄S₈ in our tests, though most such metals had no gap in HSE06 either.", "r²SCAN+rVV10 can give a metal moments that are too large, or that the real one lacks, and can choose the wrong order."], "caution": "Some of these results are doubtful; see the notes after them.", "structure": {"cell": {"a": 6.998, "b": 4.071, "c": 7.911, "beta": 107.61}, "sites": [["K", "1a", 0, 0, 0], ["K", "1e", 0.5, 0.5, 0], ["Cr", "1f", 0, 0.5, 0.5], ["Np", "1g", 0.5, 0, 0.5], ["Se", "2m", 0.2067, 0, 0.6924], ["Se", "2n", 0.2409, 0.5, 0.2959]], "relaxed_in": "r²SCAN+rVV10", "before_relaxation": {"source": "a calculated one from the Alexandria database", "space_group": "P2/m", "cell": {"a": 6.911, "b": 4.136, "c": 8.013, "beta": 107.4}, "sites": [["K", "1a", 0, 0, 0], ["K", "1e", 0.5, 0.5, 0], ["Cr", "1f", 0, 0.5, 0.5], ["Np", "1g", 0.5, 0, 0.5], ["Se", "2m", 0.214, 0, 0.689], ["Se", "2n", 0.2483, 0.5, 0.2989]]}}, "values": {"formation_energy_eV_per_atom": -1.398, "energy_above_hull_meV_per_atom": 72, "cohesive_energy_eV_per_atom": 4.06, "band_gap_eV": 0.0, "states_at_fermi_level_per_eV_per_atom": 0.24, "unenhanced_sommerfeld_coefficient_mJ_per_K2_per_mol_of_atoms": 0.56, "density_g_per_cm3": 5.28, "volume_Å3_per_atom": 26.85, "magnetic_order": "ferromagnetic", "kind_of_order_is_decided_in_this_method": false, "net_moment_μB_per_formula_unit": 7.0, "formation_energy_with_spin_orbit_eV_per_atom": -1.379, "band_gap_with_spin_orbit_eV": 0.09, "dimensions_of_bonding": 3, "is_polar": false, "nearest_neighbours_Å": {"Cr–Se": 2.66, "Np–Se": 2.88, "K–Se": 3.17}, "neighbours": {"K1": "6 Se (4 at 3.17 and 2 at 3.19 Å)", "K2": "6 Se (4 at 3.36 and 2 at 3.37 Å) [KSe₆ octahedron, angles 75 to 105°]", "Cr": "6 Se (2 at 2.66 and 4 at 2.69 Å) [CrSe₆ octahedron, angles 82 to 98°]", "Np": "6 Se (4 at 2.88 and 2 at 2.90 Å) [NpSe₆ octahedron, angles 82 to 98°]", "Se1": "2 Cr at 2.69 Å, 1 Np at 2.90 Å and 3 K (1 at 3.19 and 2 at 3.36 Å)", "Se2": "1 Cr at 2.66 Å, 2 Np at 2.88 Å and 3 K (2 at 3.17 and 1 at 3.37 Å)"}, "lowest_mixture_of_other_formulas": [{"formula": "KCrSe2", "space_group": "R-3m", "share_of_atoms": 0.5, "formation_energy_eV_per_atom": -1.133, "structure_is_by_analogy": true}, {"formula": "KNpSe2", "space_group": "R-3m", "share_of_atoms": 0.5, "formation_energy_eV_per_atom": -1.807, "structure_is_from": "Alexandria"}], "energy_above_that_mixture_meV_per_atom": 72}, "notes_on_the_results": {"notes": ["Through its 6 Se, Cr shares edges with 2 Cr and 4 Np. Through its 6 Se, Np shares edges with 4 Cr and 2 Np. That count leaves out K.", "The magnetic order is undecided, since the states that were compared may fill their orbitals differently.", "It has no gap, as the valence and conduction bands overlap, by at least 0.24 eV. r²SCAN puts the filled 5f levels of neptunium too high and the empty ones too low, which can close a gap, and then makes its magnetic order unreliable."]}, "run_times": {"relaxation_and_ground_state": ["The learned potential PET-OMat, first guess at the structure, which DFT may not use (8 atoms): 9 s on 4 vCPUs (Intel Xeon).", "r²SCAN+rVV10 single point (8 atoms, 50 k-points, spin-polarised): 5.2 min on 4 vCPUs (Intel Xeon).", "r²SCAN+rVV10 single point, 13 runs (spin-polarised): from 18 s (8 atoms, 144 k-points, light settings) to 12 min (32 atoms, 48 k-points, light settings) on 16 vCPUs (Intel Xeon), summing to 48 min.", "r²SCAN+rVV10 single point, 6 runs (spin-polarised): from 13 min (16 atoms, 216 k-points) to 33 min (32 atoms, 120 k-points) on 32 vCPUs (Intel Xeon), summing to 2.1 h.", "r²SCAN+rVV10 relaxation, with its SCF unconverged (8 atoms, 180 k-points, spin-polarised): 2.5 min on 16 vCPUs (Intel Xeon).", "r²SCAN+rVV10 relaxation, 3 runs (spin-polarised): from 13 min (8 atoms, 180 k-points, 6 steps) to 45 min (32 atoms, 48 k-points, 4 steps) on 16 vCPUs (Intel Xeon), summing to 75 min.", "r²SCAN+rVV10 relaxation, 2 runs (spin-polarised): 17 min (16 atoms, 96 k-points, 5 steps) and 50 min (32 atoms, 48 k-points, 4 steps) on 32 vCPUs (Intel Xeon).", "r²SCAN+rVV10 single point, with its SCF unconverged (16 atoms, 216 k-points, spin-polarised): 20 min on 16 vCPUs (Intel Xeon).", "r²SCAN+rVV10 single point with band energies, 4 runs (8 atoms, 432 k-points, spin-polarised): from 3.2 min (bands at 21 k-points) to 12 min (bands at 281 k-points) on 16 vCPUs, summing to 22 min.", "r²SCAN+rVV10 single point with density of states (8 atoms, 96 k-points, 768-point k-mesh for the density of states, spin-polarised): 4.1 min on 16 vCPUs (Intel Xeon).", "r²SCAN+rVV10+SOC single point with density of states (8 atoms, 96 k-points, 768-point k-mesh for the density of states): 4.1 min on 16 vCPUs (Intel Xeon).", "r²SCAN+rVV10+SOC single point with band energies, 2 runs (8 atoms, 96 k-points): 1.8 min (bands at 21 k-points) and 9.4 min (with a search for the band edges over many further k-points) on 16 vCPUs.", "Together these used 155 vCPU-hours."]}}